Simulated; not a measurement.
{"reaction": "BiCl2(OSiMe3) → BiCl2 + OSiMe3", "what": "Loss of OSiMe3 from dichloro(trimethylsiloxo)bismuth as a radical, in the gas", "ligands": {"OSiMe3": "trimethylsiloxo"}, "about": "Each species is calculated as one uncharged molecule in vacuum, in its lowest form found, whatever its form in a real solid, liquid or vapour. Molecules are chosen to fill series, and some have never been made.", "series": ["Loss of OSiMe3 from MCl2(OSiMe3) as a radical, in the gas", "Loss of X from BiCl2X as a radical, in the gas", "Loss of OSiMe3 from Bi(OSiMe3)Z2 as a radical, in the gas"], "method": {"program": "The DFT code, in Gaussian basis sets, with all electrons and scalar relativity (X2C).", "structures": "Shapes, conformers and spins were searched with the learned potential OrbMol-v2. The lowest few of each spin were then relaxed in PBE0-D3(BJ), which also gave the harmonic vibrations. That used x2c-TZVPPall on C and H, and the energies' basis on other atoms.", "energies": "Single points on those structures, each with a search for lower electronic states, in x2c-TZVPPall (quadruple zeta from K on) with added diffuse functions, and with no counterpoise correction. Open shells are unrestricted, and so is a singlet where that lowers it. Each species has the spin that is lowest in ωB97M-V, which is the main method. ωB97M(2) is a double hybrid.", "CCSD(T)": "On restricted Hartree–Fock orbitals, in x2c-TZVPPall, plus MP2's change on going to x2c-QZVPPall with added diffuse functions. Hf to Hg instead have cc-pwCVTZ-PP and cc-pwCVQZ-PP, with core potentials. The valence is correlated, with any shells just under it, and the rest is frozen. It isn't extrapolated to a complete basis.", "thermal_terms": "An ideal gas at 1 bar, of rigid rotors with PBE0-D3(BJ)'s unscaled harmonic vibrations. The entropy of modes under about 100 cm⁻¹ is damped by Grimme's formula. Only one conformer counts, so entropies and free energies of floppy molecules are rough. All the methods share these terms, and the spin–orbit shift.", "charges_and_bond_orders": "Intrinsic charges and spin populations come from the DFT code's own form of intrinsic atomic orbitals, and bond orders are Wiberg–Mayer indices in similar orbitals.", "spin_orbit_coupling": "Its shift is that of self-consistent two-component PBE0, in a triple-zeta basis with spin–orbit core potentials on heavy atoms. A light degenerate radical has its first-order lowering instead, and a free F, Cl or Br atom has its hydride's shift plus that lowering (an atom's from the DFT code's built-in PBE atom)."}, "check_against_measurements": "This reaction counts as unchecked, as the check had too few cases like it. On 36 measured main-group bond enthalpies (nearly all to H, halogens or alkyls, and none of them to Ga or In), ωB97M-V is off by a mean of 10 kJ/mol (3.1%), and passes the marks that were set beforehand.", "check_of_the_search": "Of 139 random reactions that were searched again, with 2.5 times the effort and other random starts, 0 of 263 species and 2 of 32 saddles came out over 4 kJ/mol lower. The largest fall in a barrier was 41 kJ/mol (13%). The reaction enthalpies moved by a mean of 0.1 kJ/mol (0.04%). That leaves out 1 whose repeat hadn't ended.", "products_less_reactants": {"enthalpy_at_298_K_kJ_per_mol": {"ωB97M-V": 319.3, "PBE0-D3(BJ)": 312.3, "r²SCAN-D4": 309.4, "ωB97M(2)": 333.0, "CCSD(T)": 332.5}, "agreement": "The 5 values agree on its sign. They span 24 kJ/mol, or 7% of ωB97M-V's.", "its_parts_kJ_per_mol": {"ωB97M-V electronic energy": 350.3, "spin–orbit shift": -23.9, "PBE0-D3(BJ) zero-point energy": -7.4, "heating to 298 K": 0.3}, "PBE0-D3(BJ)_entropy_at_298_K_J_per_mol_K": 184, "ωB97M-V_Gibbs_energy_at_1_bar_kJ_per_mol": {"298 K": 264, "500 K": 225, "700 K": 185}, "D3(BJ)_dispersion's_part_of_PBE0's_value_kJ_per_mol": 18.6}, "the_broken_bond_in_PBE0-D3(BJ)": {"ligand": "OSiMe3", "distances_Å": {"Bi–O": 2.01}, "bond_order": 0.8, "relaxed_force_constant_N_per_m": 318, "ligand's_intrinsic_charge_e": -0.45, "ligand's_Bader_charge_e": -0.58, "electronic_energy_to_part_the_unrelaxed_fragments_kJ_per_mol": 345, "their_relaxation_afterwards_kJ_per_mol": {"the rest": 0, "the ligand": -2}}, "ceilings_on_the_rate": {"method": "A rough ceiling, as no path was searched: the equilibrium constant, times the rate at which the two products would rejoin if every collision of hard spheres 5 Å across did so, and at most kT/h. A barrier to rejoining, a change of spin or the need to line up makes the real rate lower, perhaps by powers of ten. It's the forward rate alone, in the high-pressure limit, so a small molecule at a reactor's pressure can be far slower, and a surface far faster. The rates aren't checked against measurements, and an error of 10 kJ/mol changes one 8-fold at 300 °C. The methods share their entropies, whose error can be tenfold too, and isn't in the spread.", "200 °C": {"log10_of_the_rate_per_s": {"ωB97M-V": -15.7, "PBE0-D3(BJ)": -14.9, "r²SCAN-D4": -14.6, "ωB97M(2)": -17.2, "CCSD(T)": -17.2}, "spread_across_methods_in_powers_of_ten": 2.6, "in_ωB97M-V": {"set_by": "the products' parting", "ΔH_kJ_per_mol": 317, "log10_of_the_prefactor_of_exp(−ΔH/RT)_per_s": 19.3}}, "300 °C": {"log10_of_the_rate_per_s": {"ωB97M-V": -9.5, "PBE0-D3(BJ)": -8.9, "r²SCAN-D4": -8.6, "ωB97M(2)": -10.8, "CCSD(T)": -10.7}, "spread_across_methods_in_powers_of_ten": 2.2, "in_ωB97M-V": {"set_by": "the products' parting", "ΔH_kJ_per_mol": 316, "log10_of_the_prefactor_of_exp(−ΔH/RT)_per_s": 19.3}}, "400 °C": {"log10_of_the_rate_per_s": {"ωB97M-V": -5.2, "PBE0-D3(BJ)": -4.7, "r²SCAN-D4": -4.4, "ωB97M(2)": -6.3, "CCSD(T)": -6.2}, "spread_across_methods_in_powers_of_ten": 1.8, "in_ωB97M-V": {"set_by": "the products' parting", "ΔH_kJ_per_mol": 314, "log10_of_the_prefactor_of_exp(−ΔH/RT)_per_s": 19.2}}}, "species": [{"species": "BiCl2(OSiMe3)", "name": "dichloro(trimethylsiloxo)bismuth", "formula": "C3H9BiCl2OSi", "spin": "singlet", "starts_relaxed": {"by the learned potential": 32, "by DFT, until clearly higher": 2}, "in_PBE0-D3(BJ)": {"bonds_to_the_centre": [{"ligand": "Cl", "count": 2, "distances_Å": {"Bi–Cl": 2.445}, "bond_order": 0.81, "relaxed_force_constant_N_per_m": 184, "ligand's_intrinsic_charge_e": -0.42}, {"ligand": "OSiMe3", "count": 1, "distances_Å": {"Bi–O": 2.01}, "bond_order": 0.8, "relaxed_force_constant_N_per_m": 318, "ligand's_intrinsic_charge_e": -0.45}], "angles_degrees": {"Cl–Bi–Cl": [97], "Cl–Bi–O": [98, 99]}, "centre's_charge_e": {"intrinsic": 1.28, "Bader": 1.69}, "dipole_moment_D": 2.91, "highest_filled_level_eV": -8.05, "orbital_gap_eV": 6.23, "zero_point_energy_kJ_per_mol": 307.5, "entropy_at_298_K_J_per_mol_K": 502, "strongest_harmonic_infrared_bands_[cm⁻¹,km/mol]": [[317, 72], [861, 95], [862, 91], [909, 682], [1273, 96]], "atoms_Å": "Bi 0.000 0.000 0.000; Cl 0.971 -2.236 0.184; Cl 1.288 1.050 1.785; C 2.582 -1.085 -3.254; Si 2.605 0.450 -2.194; C 2.947 1.963 -3.230; C 3.863 0.281 -0.830; O 1.081 0.673 -1.555; H 3.554 -1.244 -3.727; H 2.351 -1.967 -2.653; H 1.833 -1.005 -4.045; H 2.191 2.083 -4.008; H 3.923 1.886 -3.718; H 2.948 2.865 -2.615; H 4.863 0.156 -1.254; H 3.874 1.164 -0.188; H 3.655 -0.588 -0.202"}}, {"species": "BiCl2", "name": "bismuth dichloride", "formula": "BiCl2", "spin": "doublet", "⟨S²⟩_in_ωB97M-V": 0.753, "starts_relaxed": {"by the learned potential": 8, "by DFT, until clearly higher": 3}, "in_PBE0-D3(BJ)": {"bonds_to_the_centre": [{"ligand": "Cl", "count": 2, "distances_Å": {"Bi–Cl": 2.427}, "bond_order": 0.91, "relaxed_force_constant_N_per_m": 201, "ligand's_intrinsic_charge_e": -0.38}], "angles_degrees": {"Cl–Bi–Cl": [99]}, "centre's_charge_e": {"intrinsic": 0.76, "Bader": 1.06}, "centre's_intrinsic_spin_population": 0.92, "dipole_moment_D": 3.56, "highest_filled_level_eV": -6.25, "orbital_gap_eV": 2.89, "zero_point_energy_kJ_per_mol": 4.7, "entropy_at_298_K_J_per_mol_K": 319, "strongest_harmonic_infrared_bands_[cm⁻¹,km/mol]": [[106, 2], [327, 71], [347, 27]], "atoms_Å": "Bi 0.000 0.000 0.000; Cl 1.203 -1.969 0.754; Cl -2.207 -0.580 0.827"}}, {"species": "OSiMe3", "name": "trimethylsiloxyl radical", "formula": "C3H9OSi", "smiles": "C[Si](C)(C)[O]", "spin": "doublet", "⟨S²⟩_in_ωB97M-V": 0.754}], "run_times": ["search over shapes, conformers and spins, with the learned potential OrbMol-v2, 3 runs (3 to 17 atoms): 9 to 110 s each on 4 vCPUs (AMD EPYC).", "PBE0-D3(BJ) relaxations and vibrations, in the DFT code (17 atoms): 457 s on 8 vCPUs (AMD EPYC).", "single points in four functionals, with PBE0's charges and bond orders, in the DFT code (17 atoms): 166 s on 8 vCPUs (AMD EPYC).", "PBE0-D3(BJ) relaxations and vibrations, in the DFT code, 2 runs (3 to 14 atoms): 65 to 240 s each on 4 vCPUs (AMD EPYC).", "single points in four functionals, with PBE0's charges and bond orders, in the DFT code, 2 runs (3 to 14 atoms): 51 to 90 s each on 4 vCPUs (AMD EPYC).", "PBE0 single points without and with spin–orbit coupling, in the DFT code (17 atoms): 23 s on 8 vCPUs (AMD EPYC).", "CCSD(T) in a triple-zeta basis, and MP2 in a quadruple-zeta one, in the DFT code (17 atoms): 229 s on 32 vCPUs (AMD EPYC).", "PBE0 single points without and with spin–orbit coupling, in the DFT code, 2 runs (3 to 14 atoms): 20 to 49 s each on 4 vCPUs (AMD EPYC).", "CCSD(T) in a triple-zeta basis, and MP2 in a quadruple-zeta one, in the DFT code (3 atoms): 29 s on 8 vCPUs (AMD EPYC).", "CCSD(T) in a triple-zeta basis, and MP2 in a quadruple-zeta one, in the DFT code (14 atoms): 172 s on 16 vCPUs (AMD EPYC).", "PBE0-D3(BJ) single points of the two unrelaxed fragments, in the DFT code (14 atoms): 18 s on 8 vCPUs (AMD EPYC)."]}